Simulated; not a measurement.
{"formula": "PrHo3S6", "space_group": "P2_1/m", "property": "point defect", "of": {"defect": "N on S's site", "site": ["S", "2e", 0.3943, 0.25, 0.558]}, "method": {"name": "r²SCAN supercell at one k-point, searched from several starting structures in PBEsol, corrected for its size, and set against HSE06's band edges", "program": "VASP 6.6.1, with our DFT code for the band edges and the permittivity, and pydefect 0.10.1 for the correction", "known_error": "Twenty-four acceptors' levels were 0.26 eV from measured ones on average, and mostly too deep, and localised holes were up to 0.8 eV too deep; formation energies were 0.5 eV off for Schottky and Frenkel pairs, nearly all in halides, and a like calculation of neutral oxygen vacancies was 0.8 eV off."}, "notes": ["N₂ is taken as no richer than at 1000 K and 1 bar, and all else is at 0 K.", "Only the nearest neighbours are listed, so longer bonds may be left out.", "The remaining notes are on the crystal's structure and ground state.", "Pr and Ho are calculated as trivalent, with their 4f electrons held in the core, so those moments and levels are left out. Their PAW files are pslibrary's, regenerated with an added f projector that was set by agreement with VASP.", "The gap in r²SCAN is typically 20 to 30% too narrow, by our tests."], "structure": {"cell": {"a": 11.043, "b": 3.979, "c": 11.321, "beta": 108.8}, "sites": [["Pr", "2e", 0.0497, 0.25, 0.1954], ["Ho", "2e", 0.1615, 0.25, 0.5871], ["Ho", "2e", 0.4421, 0.25, 0.3328], ["Ho", "2e", 0.6797, 0.25, 0.0019], ["S", "2e", 0.1195, 0.25, 0.9635], ["S", "2e", 0.3943, 0.25, 0.558], ["S", "2e", 0.4778, 0.25, 0.1115], ["S", "2e", 0.7332, 0.25, 0.7715], ["S", "2e", 0.8024, 0.25, 0.2514], ["S", "2e", 0.918, 0.25, 0.5928]], "relaxed_in": "r²SCAN", "starting_structure": "a calculated one from the Materials Project"}, "values": {"host_band_gap_eV": 1.79, "stable_charges": [0, -1], "further_charges_may_be_stable": true, "transition_levels": [{"charges": "0/-1", "above_valence_band_eV": 0.21, "below_conduction_band_eV": 1.58, "kind": "hole localised at the defect"}], "formation_energy_with_fermi_level_at_valence_band_top_eV": {"+1": 2.86, "0": 2.17, "-1": 2.37}, "formation_energy_with_fermi_level_in_mid_gap_eV": 1.48, "growth_for_these_energies": {"favours_the_defect": "most", "chemical_potentials_from_elements_at_0_K_eV": {"N": -1.03, "S": -1.97}, "in_equilibrium_with": ["N₂ gas at 1000 K and 1 bar", "solid Pr₄Ho₁₁S₂₂ from the Materials Project", "solid Ho₄N₂S₃ (structure by analogy)"]}, "unpaired_electrons": {"0": 1, "-1": 0}, "capture_of_a_carrier": {"charge_before": 0, "captures": "electron", "zero_phonon_line_eV": 1.58, "relaxation_energy_eV": 0.69, "mean_phonon_energy_meV": 26, "huang_rhys_factor": 26.8, "classical_barrier_to_nonradiative_capture_eV": 0.29, "emission_peak_if_radiative_eV": 0.89, "emission_width_at_300_K_eV": 0.46}}, "ground_state": {"method": "r²SCAN", "program": "our DFT code", "energy_above_hull_meV_per_atom": 0, "magnetic_order_without_4f_moments": "none"}, "notes_on_the_results": {"notes": ["Charges from +1 to −1 were calculated, in a supercell of 60 atoms whose images lie 11.0 Å apart. There, at one mean-value k-point, away from Γ, VASP relaxed twelve defect structures with PBEsol, and then, with r²SCAN, the best at each charge that the defect held. A relaxation stops, often at its first step in the second functional, once it is predicted to gain under 4 meV more in the first or 8 meV in the second, and that gain is counted. One that runs out of steps may have up to 50 meV left. The size correction (after Kumagai and Oba) uses a static permittivity of 14.3 to 17.0 by axis. Of three sites it is on the one that is lowest at a charge of −1, by 0.07 and 0.17 eV in PBEsol. Its other charges were started only there, and on another site its levels may differ. Of the six sites that S has, only three were calculated.", "Aligned by the mean electrostatic potential, HSE06's valence-band top lies 0.36 eV below r²SCAN's, and its conduction-band bottom 0.10 eV above r²SCAN's, whose gap is 1.33 eV with the supercell's settings. The 4f electrons of Pr and Ho are held in the core, so any band edge, level or trapping that they would bring is left out. Unless it is said below, a deep level stays put while those edges move, so its depth changes by that edge's shift.", "At the level (0/−1) the hole is localised on a pair of S that were 3.43 Å apart. Its energy is taken from the orbital that it empties, in the distorted cell with that orbital filled, since r²SCAN would spread it out, and moves with the valence-band top from r²SCAN to HSE06. It isn't known whether the defect can turn positive, since no starting structure put a second hole into the first one's distortion.", "At a charge of −1, it has 4 Ho at 2.28 to 2.35 Å, where S had 4 Ho at 2.70 to 2.76 Å. At a charge of 0 the defect has the localised hole. It is shared by two S, which close from 3.43 to 2.97 Å and hold 37% and 25% of its orbital.", "At a charge of +1 it or the atoms near it can rearrange, but the best such structure that was found misses being stable by 0.69 eV where it comes nearest: it has 1 S at 1.81 Å and 3 Ho at 2.30 to 2.46 Å, where S had 4 Ho at 2.70 to 2.76 Å (of which 1 Ho is now 4.31 Å away), and lies 1.5 Å off the site.", "At a charge of 0 the defect can capture an electron from the conduction-band bottom, which frees 1.58 eV. The atoms then move, by 4.0 amu^½ Å in mass-weighted distance, and give 0.69 eV to phonons, so the emission peaks at 0.89 eV. Of that relaxation, 0.16 eV is the correction for the cell's size, mostly for the ions' polarisation beyond it. The motion and its forces are only those within the cell. By the forces that set off that motion, the phonons' mean energy is 26 meV, and so the Huang–Rhys factor is 27. That makes the band 0.32 eV wide at half its height in the cold, and 0.46 eV at 300 K. The two states' parabolas cross 0.29 eV up, which is the classical barrier to capture without light. Any error in HSE06's gap passes into these energies. Stiff modes rule the phonons' mean energy, so the Huang–Rhys factor is a lower bound. In our tests in GaN, this method's emission peaks were 0.15 to 0.9 eV too low."]}, "run_times": {"this_property": ["Our DFT code, r²SCAN single point (20 atoms, 20 k-points): 22 s on 4 vCPUs (Intel Xeon).", "Our DFT code, HSE06 single point (20 atoms, 36 k-points): 8.8 min on 32 vCPUs (Intel Xeon).", "Our DFT code, r²SCAN single point with band energies (20 atoms, 48 k-points, bands at 4 k-points): 11 s on 16 vCPUs (Intel Xeon).", "Our DFT code, r²SCAN DFPT Γ-point phonons, permittivity and Born charges with their ground state (20 atoms, 48 k-points, 336-point k-mesh for the field's response in a reduced basis): 14 min on 16 vCPUs (AMD EPYC).", "pydefect, finite-size charge corrections, 20 runs: 2 to 3 s each on 4 vCPUs (AMD EPYC), summing to 47 s.", "Its runs, timed or not, include those on the perfect crystal, and any on an element, but not those behind its hull of competing phases."]}}